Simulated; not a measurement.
{"reaction": "Ge(tBu)4 → Ge(tBu)3 + tBu", "what": "Loss of tBu from tetrakis(tert-butyl)germane as a radical, in the gas", "ligands": {"tBu": "tert-butyl"}, "about": "Each species is calculated as one uncharged molecule in vacuum, in its lowest form found, whatever its form in a real solid, liquid or vapour. Molecules are chosen to fill series, and some have never been made.", "series": ["Loss of tBu from M(tBu)4 as a radical, in the gas", "Loss of X from GeX4 as a radical, in the gas", "Loss of tBu from Ge(tBu)Z3 as a radical, in the gas"], "method": {"program": "The DFT code, in Gaussian basis sets, with all electrons and scalar relativity (X2C).", "structures": "Shapes, conformers and spins were searched with the learned potential OrbMol-v2. The lowest few of each spin were then relaxed in PBE0-D3(BJ), which also gave the harmonic vibrations. That used x2c-TZVPPall on C and H, and the energies' basis on other atoms.", "energies": "Single points on those structures, each with a search for lower electronic states, in x2c-TZVPPall (quadruple zeta from K on) with added diffuse functions, and with no counterpoise correction. Open shells are unrestricted, and so is a singlet where that lowers it. Each species has the spin that is lowest in ωB97M-V, which is the main method. ωB97M(2) is a double hybrid.", "thermal_terms": "An ideal gas at 1 bar, of rigid rotors with PBE0-D3(BJ)'s unscaled harmonic vibrations. The entropy of modes under about 100 cm⁻¹ is damped by Grimme's formula. Only one conformer counts, so entropies and free energies of floppy molecules are rough. All the methods share these terms, and the spin–orbit shift.", "charges_and_bond_orders": "Intrinsic charges and spin populations come from the DFT code's own form of intrinsic atomic orbitals, and bond orders are Wiberg–Mayer indices in similar orbitals.", "spin_orbit_coupling": "Only degenerate radicals' first-order lowering is counted, from their PBE0 orbitals, or for a free atom from the DFT code's built-in PBE atom."}, "check_against_measurements": "On 36 measured main-group bond enthalpies (nearly all to H, halogens or alkyls, and none of them to Ga or In), ωB97M-V is off by a mean of 10 kJ/mol (3.1%), and passes the marks that were set beforehand. Its changes between like molecules are 18% off, and 40 of the 40 clear ones have the right sign. The other methods' mean errors are PBE0-D3(BJ) 4.7% on 39, r²SCAN-D4 5.4% on 39, ωB97M(2) 3.3%, CCSD(T) 3.3% on 38. Cases that the two ωB97M functionals were probably fitted to don't count for those.", "check_of_the_search": "Of 139 random reactions that were searched again, with 2.5 times the effort and other random starts, 0 of 263 species and 2 of 32 saddles came out over 4 kJ/mol lower. The largest fall in a barrier was 41 kJ/mol (13%). The reaction enthalpies moved by a mean of 0.1 kJ/mol (0.04%). That leaves out 1 whose repeat hadn't ended.", "products_less_reactants": {"enthalpy_at_298_K_kJ_per_mol": {"ωB97M-V": 263.5, "PBE0-D3(BJ)": 240.1, "r²SCAN-D4": 219.7, "ωB97M(2)": 269.8}, "agreement": "The 4 values agree on its sign. They span 50 kJ/mol, or 19% of ωB97M-V's.", "its_parts_kJ_per_mol": {"ωB97M-V electronic energy": 279.5, "spin–orbit shift": 0.0, "PBE0-D3(BJ) zero-point energy": -21.8, "heating to 298 K": 5.8}, "PBE0-D3(BJ)_entropy_at_298_K_J_per_mol_K": 251, "ωB97M-V_Gibbs_energy_at_1_bar_kJ_per_mol": {"298 K": 189, "500 K": 140, "700 K": 93}, "D3(BJ)_dispersion's_part_of_PBE0's_value_kJ_per_mol": 42.3}, "the_broken_bond_in_PBE0-D3(BJ)": {"ligand": "tBu", "distances_Å": {"Ge–C": 2.036}, "bond_order": 0.84, "relaxed_force_constant_N_per_m": 184, "ligand's_intrinsic_charge_e": -0.19, "ligand's_Bader_charge_e": -0.35, "electronic_energy_to_part_the_unrelaxed_fragments_kJ_per_mol": 320, "their_relaxation_afterwards_kJ_per_mol": {"the rest": -12, "the ligand": -52}}, "ceilings_on_the_rate": {"method": "A rough ceiling, as no path was searched: the equilibrium constant, times the rate at which the two products would rejoin if every collision of hard spheres 5 Å across did so, and at most kT/h. A barrier to rejoining, a change of spin or the need to line up makes the real rate lower, perhaps by powers of ten. It's the forward rate alone, in the high-pressure limit, so a small molecule at a reactor's pressure can be far slower, and a surface far faster. The rates aren't checked against measurements, and an error of 10 kJ/mol changes one 8-fold at 300 °C. The methods share their entropies, whose error can be tenfold too, and isn't in the spread.", "200 °C": {"log10_of_the_rate_per_s": {"ωB97M-V": -6.4, "PBE0-D3(BJ)": -3.8, "r²SCAN-D4": -1.6, "ωB97M(2)": -7.1}, "spread_across_methods_in_powers_of_ten": 5.5, "in_ωB97M-V": {"set_by": "the products' parting", "ΔH_kJ_per_mol": 262, "log10_of_the_prefactor_of_exp(−ΔH/RT)_per_s": 22.6}}, "300 °C": {"log10_of_the_rate_per_s": {"ωB97M-V": -1.5, "PBE0-D3(BJ)": 0.7, "r²SCAN-D4": 2.5, "ωB97M(2)": -2.0}, "spread_across_methods_in_powers_of_ten": 4.6, "in_ωB97M-V": {"set_by": "the products' parting", "ΔH_kJ_per_mol": 261, "log10_of_the_prefactor_of_exp(−ΔH/RT)_per_s": 22.4}}, "400 °C": {"log10_of_the_rate_per_s": {"ωB97M-V": 2.0, "PBE0-D3(BJ)": 3.8, "r²SCAN-D4": 5.4, "ωB97M(2)": 1.5}, "spread_across_methods_in_powers_of_ten": 3.9, "in_ωB97M-V": {"set_by": "the products' parting", "ΔH_kJ_per_mol": 260, "log10_of_the_prefactor_of_exp(−ΔH/RT)_per_s": 22.2}}}, "species": [{"species": "Ge(tBu)4", "name": "tetrakis(tert-butyl)germane", "formula": "C16H36Ge", "spin": "singlet", "starts_relaxed": {"by the learned potential": 32, "by DFT, until clearly higher": 1}, "in_PBE0-D3(BJ)": {"bonds_to_the_centre": [{"ligand": "tBu", "count": 4, "distances_Å": {"Ge–C": 2.036}, "bond_order": 0.84, "relaxed_force_constant_N_per_m": 184, "ligand's_intrinsic_charge_e": -0.19}], "angles_degrees": {"C–Ge–C": [109, 110]}, "centre's_charge_e": {"intrinsic": 0.79, "Bader": 1.42}, "dipole_moment_D": 0.0, "highest_filled_level_eV": -6.95, "orbital_gap_eV": 6.74, "zero_point_energy_kJ_per_mol": 1285.3, "entropy_at_298_K_J_per_mol_K": 621, "strongest_harmonic_infrared_bands_[cm⁻¹,km/mol]": [[838, 54], [1417, 62], [3019, 707], [3106, 292], [3149, 165]], "atoms_Å": "Ge 0.000 0.000 0.000; C 2.236 1.897 0.385; C 1.119 1.224 1.181; C 1.773 0.450 2.325; C 0.268 2.330 1.803; H 2.773 2.593 1.041; H 2.970 1.183 0.011; H 1.865 2.472 -0.463; H 1.042 0.042 3.023; H 2.400 -0.370 1.977; H 2.415 1.132 2.896; H -0.565 1.944 2.390; H 0.894 2.926 2.478; H -0.135 3.015 1.057; C 0.491 -2.290 -1.808; C 1.227 -1.098 -1.197; C 2.421 -1.646 -0.416; C 1.777 -0.258 -2.349; H -0.387 -1.996 -2.382; H 0.175 -3.013 -1.057; H 1.168 -2.815 -2.492; H 3.021 -2.280 -1.081; H 3.078 -0.856 -0.052; H 2.126 -2.257 0.436; H 0.997 0.068 -3.036; H 2.481 -0.867 -2.930; H 2.317 0.626 -2.009; C -0.519 2.327 -1.748; C -1.246 1.123 -1.153; C -1.814 0.309 -2.315; C -2.428 1.653 -0.343; H -1.206 2.868 -2.410; H -0.191 3.033 -0.985; H 0.351 2.046 -2.341; H -2.526 0.931 -2.872; H -1.044 -0.002 -3.021; H -2.349 -0.582 -1.987; H -2.119 2.245 0.518; H -3.081 0.856 0.013; H -3.037 2.303 -0.984; C -0.240 -2.368 1.752; C -1.101 -1.249 1.169; C -1.737 -0.500 2.339; C -2.230 -1.905 0.375; H 0.602 -1.995 2.334; H -0.856 -2.979 2.425; H 0.151 -3.036 0.985; H -2.369 0.328 2.019; H -2.370 -1.194 2.905; H -0.995 -0.107 3.034; H -2.970 -1.183 0.028; H -1.872 -2.461 -0.491; H -2.757 -2.615 1.024"}}, {"species": "Ge(tBu)3", "name": "tris(tert-butyl)germanium", "formula": "C12H27Ge", "spin": "doublet", "⟨S²⟩_in_ωB97M-V": 0.751, "starts_relaxed": {"by the learned potential": 32, "by DFT, until clearly higher": 1}, "in_PBE0-D3(BJ)": {"bonds_to_the_centre": [{"ligand": "tBu", "count": 3, "distances_Å": {"Ge–C": 2.029}, "bond_order": 0.86, "relaxed_force_constant_N_per_m": 177, "ligand's_intrinsic_charge_e": -0.18}], "angles_degrees": {"C–Ge–C": [113]}, "centre's_charge_e": {"intrinsic": 0.54, "Bader": 1.0}, "centre's_intrinsic_spin_population": 0.86, "dipole_moment_D": 0.64, "highest_filled_level_eV": -4.99, "orbital_gap_eV": 3.14, "zero_point_energy_kJ_per_mol": 957.5, "entropy_at_298_K_J_per_mol_K": 559, "strongest_harmonic_infrared_bands_[cm⁻¹,km/mol]": [[3009, 192], [3016, 334], [3092, 208], [3130, 108], [3145, 46]], "atoms_Å": "Ge 0.000 0.000 0.000; C -0.823 1.267 2.511; C -0.989 1.457 1.008; C -0.475 2.840 0.621; C -2.478 1.352 0.689; H 0.208 1.401 2.840; H -1.431 2.012 3.038; H -1.159 0.280 2.836; H -0.625 3.057 -0.438; H -1.019 3.607 1.188; H 0.587 2.963 0.842; H -3.028 2.108 1.262; H -2.877 0.373 0.964; H -2.695 1.517 -0.365; C 1.261 1.327 -2.307; C 0.123 0.361 -1.993; C -1.186 0.949 -2.506; C 0.353 -0.961 -2.719; H 2.234 0.930 -2.016; H 1.297 1.513 -3.389; H 1.131 2.293 -1.815; H -2.038 0.302 -2.285; H -1.393 1.937 -2.092; H -1.131 1.059 -3.596; H 0.378 -0.785 -3.801; H 1.294 -1.435 -2.442; H -0.452 -1.672 -2.518; C 1.552 -1.233 2.125; C 1.793 -0.459 0.832; C 2.600 0.801 1.128; C 2.596 -1.357 -0.102; H 0.982 -2.147 1.943; H 1.016 -0.649 2.872; H 2.515 -1.524 2.563; H 2.806 1.382 0.227; H 3.568 0.524 1.567; H 2.100 1.456 1.843; H 3.523 -1.661 0.398; H 2.879 -0.854 -1.027; H 2.050 -2.267 -0.361"}}, {"species": "tBu", "name": "tert-butyl radical", "formula": "C4H9", "smiles": "C[C](C)C", "spin": "doublet", "⟨S²⟩_in_ωB97M-V": 0.754}], "run_times": ["search over shapes, conformers and spins, with the learned potential OrbMol-v2, 3 runs (13 to 53 atoms): 9 to 567 s each on 4 vCPUs (AMD EPYC).", "PBE0-D3(BJ) relaxations and vibrations, in the DFT code (53 atoms): 476 s on 32 vCPUs (AMD EPYC).", "single points in four functionals, with PBE0's charges and bond orders, in the DFT code (53 atoms): 343 s on 32 vCPUs (AMD EPYC).", "PBE0-D3(BJ) relaxations and vibrations, in the DFT code (40 atoms): 719 s on 16 vCPUs (AMD EPYC).", "single points in four functionals, with PBE0's charges and bond orders, in the DFT code (40 atoms): 446 s on 16 vCPUs (AMD EPYC).", "PBE0-D3(BJ) relaxations and vibrations, in the DFT code (13 atoms): 42 s on 4 vCPUs (AMD EPYC).", "single points in four functionals, with PBE0's charges and bond orders, in the DFT code (13 atoms): 39 s on 4 vCPUs (AMD EPYC).", "PBE0-D3(BJ) single points of the two unrelaxed fragments, in the DFT code (40 atoms): 22 s on 16 vCPUs (AMD EPYC)."]}